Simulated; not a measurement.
{"formula": "CeTe3", "space_group": "Cmcm", "property": "sound speeds, the Debye temperature, and rough estimates of the thermal conductivity", "method": {"name": "Christoffel's equation for sound, starting from the crystal as relaxed in BEEF-vdW", "program": "VASP 6.6.1", "in_general": "The elastic constants, from strained cells in the ground state's own method, give the speeds and the Debye temperature. Cahill's model gives the conductivity of a glass, and Slack's formula a rough one for the crystal, with no scattering calculated and the anharmonicity guessed from Poisson's ratio. In our test on 51 measured crystals, with r²SCAN's elastic constants, Slack's was typically off by a factor of 2.6, either way. The ground state's own program gives the stresses. Our own scripts fit the elastic constants to them, and apply the published formulas.", "caveats": ["The ground state's runs didn't search the filling of the open d or f shell, so a state of lower energy, perhaps with a gap, may have been missed."]}, "values": {"longitudinal_sound_speed_of_a_polycrystal_in_km/s": null, "shear_sound_speed_of_a_polycrystal_in_km/s": null, "Debye_mean_of_the_sound_speeds_in_km/s": null, "highest_sound_speed_in_any_direction_in_km/s": null, "lowest_sound_speed_in_any_direction_in_km/s": null, "acoustic_impedance_of_a_polycrystal_in_MRayl": null, "Debye_temperature_from_the_elastic_constants_in_K": null, "least_lattice_thermal_conductivity_at_300_K_by_Cahill's_model_in_W/(m_K)": null, "lattice_thermal_conductivity_at_300_K_by_Slack's_formula_in_W/(m_K)": null}, "structure": {"cell": {"a": 4.454, "b": 26.541, "c": 4.456}, "sites": [["Ce", "4c", 0, 0.1699, 0.25], ["Te", "4c", 0, 0.2955, 0.25], ["Te", "4c", 0, 0.5743, 0.25], ["Te", "4c", 0, 0.9258, 0.25]], "relaxed_in": "BEEF-vdW", "starting_structure": "a calculated one from the Materials Project"}, "notes_on_the_results": {"notes": ["Sound, from the elastic constants by VASP's BEEF-vdW: not settled, since a strained cell's calculation failed."]}, "run_times": {"this_calculation": ["The learned potential PET-OMat, finite-difference Hessian to precondition DFT's relaxation (8 atoms): 13 s on 4 vCPUs (AMD EPYC).", "VASP, BEEF-vdW relaxation in a fixed cell for the elastic constants, unfinished (8 atoms, 15×15×15 k-mesh, spin-polarised): 11 h on 16 vCPUs (AMD EPYC).", "Together these used 171 vCPU-hours."]}}